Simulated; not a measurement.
{"formula": "Pd6Ag5Au", "space_group": "Cmmm", "property": "Bader charges", "method": {"name": "r²SCAN, with Bader's analysis of the density", "program": "our DFT code", "known_error": "In our tests on over 100 crystals, our DFT code's and VASP's mean charges of an element differed by 0.01 e in the median, and by about 0.3 e at most, in perchlorates, where our DFT code's match a calculation with all the electrons."}, "notes": ["Sites are numbered by element in the order of the structure's list, and are given only where an element's atoms differ by 0.05 e or more.", "A Bader charge is not an oxidation state: in a salt it's usually smaller, and in an alloy it also counts how the atoms share the space.", "Our own script averages the atoms' charges, and gives any maximum of the density on a bond between two like atoms of a non-metal or metalloid to those atoms.", "Electrons between the atoms, as in an electride, count as an atom's unless the density has a maximum there.", "The values leave out spin–orbit coupling."], "caution": "The crystal's structure or ground state is in some doubt; see the notes after the results.", "structure": {"cell": {"a": 3.992, "b": 11.963, "c": 8.053}, "sites": [["Pd", "4k", 0, 0, 0.25], ["Pd", "8n", 0, 0.3336, 0.2498], ["Ag", "2b", 0.5, 0, 0], ["Ag", "4i", 0, 0.1669, 0], ["Ag", "4j", 0, 0.167, 0.5], ["Au", "2c", 0.5, 0, 0.5]], "relaxed_in": "r²SCAN", "starting_structure": "a calculated one from the Alexandria database"}, "values": {"mean_charges_e": {"Pd": -0.1, "Ag": 0.15, "Au": -0.19}, "charges_of_unlike_sites_e": {"Ag1": 0.13, "Ag2": 0.13, "Ag3": 0.19}, "mean_basin_volumes_Å3": {"Pd": 16.2, "Ag": 15.4, "Au": 17.9}}, "ground_state": {"method": "r²SCAN", "program": "our DFT code", "energy_above_hull_meV_per_atom": 15, "magnetic_order": "none"}, "notes_on_the_results": {"notes": ["The remaining notes are on the crystal's structure and ground state.", "Another structure of this formula, one from OQMD in space group C2/m, lies 13 meV per atom below the crystal."]}, "run_times": {"this_property": ["Our DFT code, r²SCAN single point with Bader charges (12 atoms, 432 k-points): 85 s on 4 vCPUs (Intel Xeon)."]}}